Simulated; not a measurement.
{"material": "amorphous SiO₂/largely crystalline HfO₂ with an oxide layer of 75% Ca and 25% Mg", "family": "dipole layers between amorphous silica and largely crystalline hafnia", "design": {"dopant": "Ca", "codopant": "Mg", "share": 25}, "added_cations_1e14_per_cm2": {"Ca": 5.44, "Mg": 1.81}, "method": "Learned potentials made this structure. NEP89 quenched the two films, and PET-MAD relaxed them, and then, with every mass set to 25 u, melted the middle of the stack at 5000 K, held it at 3200 K for 4.5 ps, cooled it to 1400 K in 9 ps and then to 100 K, and relaxed it. r²SCAN at 500 eV (PAW, Γ point, dipole correction) then relaxed it for up to 12 steps, towards 0.12 eV/Å. Atoms tagged 0 stayed where the potentials put them, and those tagged 2 moved as one body. The undoped stacks' and crystalline oxides' values were calculated beforehand in the DFT code, with the same PAW files. A threshold shift is the vacuum step of a blank, which is the same stack with a layer of HfO₂, less this stack's.", "check_against_measurements": "This method missed its check: for six elements, differences between mean shifts were 0.32 V off, where 0.25 was allowed and predicting no change gives 0.44. That supports a large change's direction, and not its size. The other quantities are unchecked. No measured shift was compared for Ca.", "limits": "There is no silicon channel, gate metal or fixed charge, and the layer was put at the interface by hand. The potentials have no explicit long-range electrostatics. PET-MAD's energies favour large dipoles more than r²SCAN's do, so it probably exaggerates differences between layers. The slab's free faces can set its gap. The melt's height is fixed by an assumed volume for each oxide, which the added thickness mostly repeats.", "note": "This is one small glass. Its step scatters from glass to glass by 0.6 to 1.2 V, depending on the layer, so only the mean of many is a prediction. A state's shares are as the DFT code divides it among the atoms, and another division would give other shares.", "zero_of_the_shifts": "The blank only adds HfO₂ to HfO₂, which should shift nothing, yet its vacuum step lies 0.26 ± 0.05 V from that of the stack with no layer, for an unknown cause. So the zero of these shifts is unsure by about that much, and those from the blank were mostly more negative than the measured ones.", "threshold_shift_of_all_cells_V": {"mean": -0.756, "standard_error": 0.079, "cells": 127, "mean_from_the_stack_with_no_layer": -0.495}, "r2SCAN": {"vacuum_step_hafnia_less_silica_eV": -0.334, "slab_gap_eV": 3.604, "highest_filled_state_shares": {"Si": 0.0, "O": 0.95, "Hf": 0.05, "Ca": 0.0, "Mg": 0.0}, "lowest_empty_state_shares": {"Si": 0.04, "O": 0.52, "Hf": 0.09, "Ca": 0.2, "Mg": 0.15}, "threshold_shift_V": -1.292, "largest_force_left_eV_per_angstrom": 0.079, "dopants": {"Ca": {"effective_coordination_number": 4.98, "oxygen_bond_angstrom": 2.363, "share_of_its_oxygens_on_Si": 0.58, "share_of_its_oxygens_on_Hf": 0.5}, "Mg": {"effective_coordination_number": 3.89, "oxygen_bond_angstrom": 2.017, "share_of_its_oxygens_on_Si": 0.88, "share_of_its_oxygens_on_Hf": 0.12}}, "Si_O_Si_bridges": 42, "oxygens_on_one_Si": 12, "O_O_bonds": 0}, "structure_from_the_learned_potentials": {"cell_angstrom": [10.5, 10.5, 28.0], "elements": "Si Si O O Si O O Si O Si Si Si O O O O Si Si O O O O Si O O O O O Si O Si O O O O O Si O Si O Si O O O O O O O O O Si O Si Si Si Si O Si O O O O O Si Si O O O O O O Si O O O O O O Hf O O O O O Hf O O Hf O Hf O O Hf O O O Hf Hf O Hf Hf O O Hf O O O O Hf Hf O Hf Hf Hf O O O O Hf O O O O O O O Hf O Hf Hf O O Hf O O O O Hf Hf Hf O Hf O O O Ca O O Ca O Mg O Ca Ca Ca Mg O O Ca O", "tags": "1001111011100101110100101010010110101001110001111110100011100001001110101122122121122222211111211212222112122221212111122211111121222121212111221111111111111111", "positions_angstrom": [[1.619, 3.051, 14.851], [10.06, 7.42, 6.1], [2.42, 7.739, 7.238], [3.595, 8.137, 9.591], [7.973, 2.382, 11.131], [0.458, 3.46, 9.169], [6.105, 5.789, 9.835], [6.4, 3.985, 6.646], [5.76, 10.088, 10.523], [2.74, 1.645, 11.647], [6.901, 1.077, 13.761], [7.18, 6.887, 5.794], [9.618, 8.591, 7.152], [4.227, 2.146, 11.76], [2.889, 2.609, 8.162], [0.647, 9.529, 9.766], [0.348, 3.52, 10.764], [7.348, 4.806, 9.389], [6.654, 5.325, 5.704], [0.262, 5.071, 11.316], [2.307, 5.9, 5.442], [6.117, 7.909, 5.063], [4.922, 5.256, 10.836], [0.992, 3.598, 6.636], [4.143, 4.222, 9.836], [8.722, 7.001, 5.234], [9.866, 7.537, 10.846], [6.251, 1.048, 8.21], [8.091, 9.01, 7.516], [5.519, 4.912, 12.328], [3.432, 8.661, 8.088], [2.337, 0.864, 10.283], [9.567, 2.688, 11.346], [0.709, 1.144, 8.084], [7.158, 3.491, 10.322], [4.889, 4.062, 7.216], [9.406, 6.074, 11.276], [2.571, 5.163, 7.917], [4.986, 8.916, 5.688], [2.233, 0.854, 12.939], [1.589, 0.146, 9.063], [10.25, 9.592, 12.409], [0.806, 8.001, 5.196], [0.138, 6.085, 6.861], [6.625, 2.439, 6.065], [6.804, 8.159, 12.218], [7.927, 1.027, 10.31], [8.701, 5.998, 12.726], [3.171, 3.366, 14.229], [8.682, 5.504, 9.928], [3.296, 7.851, 11.136], [2.778, 10.134, 8.081], [0.354, 8.768, 11.194], [1.266, 2.675, 7.971], [3.678, 4.028, 8.282], [6.469, 0.862, 6.585], [3.675, 6.259, 11.32], [5.751, 9.314, 11.972], [0.488, 3.348, 13.739], [7.447, 4.266, 7.845], [7.717, 10.283, 6.529], [4.834, 8.659, 7.294], [3.55, 8.438, 5.001], [6.843, 0.169, 9.483], [1.484, 5.181, 6.691], [7.299, 7.582, 7.279], [1.754, 3.04, 11.41], [7.758, 9.428, 9.009], [5.873, 10.422, 13.174], [5.354, 0.035, 5.66], [4.214, 8.746, 12.104], [2.321, 7.546, 5.623], [10.259, 0.824, 19.081], [7.736, 0.841, 19.273], [3.645, 4.374, 22.948], [6.091, 7.868, 22.995], [0.087, 2.688, 17.412], [6.41, 6.116, 21.183], [7.527, 0.868, 21.463], [2.715, 6.003, 17.36], [3.69, 6.113, 20.987], [7.488, 9.577, 17.29], [2.694, 7.917, 19.311], [8.944, 9.616, 20.986], [7.528, 4.367, 21.469], [8.898, 7.868, 22.944], [3.644, 0.869, 22.938], [2.279, 7.865, 21.465], [6.086, 0.864, 22.988], [1.271, 4.375, 17.865], [5.078, 0.872, 19.104], [2.677, 2.794, 17.4], [9.003, 9.64, 18.756], [1.434, 4.418, 15.744], [8.892, 0.87, 22.94], [7.769, 7.743, 19.164], [0.902, 8.03, 17.124], [10.192, 6.116, 22.572], [0.125, 6.023, 17.394], [2.279, 4.367, 21.469], [4.944, 9.614, 22.567], [6.409, 2.618, 21.181], [1.164, 9.617, 21.185], [6.593, 4.305, 17.816], [2.561, 4.358, 19.418], [6.09, 4.363, 22.999], [2.334, 9.582, 17.177], [8.938, 2.621, 20.987], [4.941, 6.115, 22.575], [2.276, 0.868, 21.468], [3.689, 2.624, 20.988], [9.231, 6.15, 18.918], [7.53, 7.866, 21.469], [3.955, 2.659, 18.925], [1.16, 6.116, 21.178], [2.507, 0.868, 19.187], [5.081, 8.008, 18.298], [10.275, 7.978, 18.849], [9.179, 2.58, 18.891], [8.896, 4.374, 22.945], [3.692, 9.614, 20.982], [1.159, 2.617, 21.178], [4.834, 10.385, 16.789], [0.096, 7.665, 15.346], [5.06, 4.466, 19.144], [10.266, 4.361, 19.261], [1.166, 0.919, 17.559], [7.146, 7.37, 15.091], [10.191, 9.616, 22.574], [3.974, 6.318, 18.833], [0.841, 7.864, 22.995], [0.835, 0.868, 22.996], [4.941, 2.617, 22.574], [7.791, 4.376, 19.393], [0.839, 4.364, 22.995], [7.784, 2.627, 17.385], [3.648, 7.867, 22.937], [3.824, 9.666, 18.602], [10.19, 2.617, 22.572], [6.764, 7.556, 17.079], [7.213, 2.224, 12.558], [6.385, 0.926, 17.574], [6.415, 9.615, 21.175], [8.938, 6.118, 20.986], [5.461, 5.84, 16.994], [3.867, 4.439, 16.106], [5.85, 1.959, 14.624], [10.321, 9.828, 17.098], [2.107, 4.874, 12.711], [1.511, 1.517, 15.444], [6.853, 6.531, 13.22], [1.769, 7.98, 11.603], [0.005, 1.082, 13.446], [9.8, 5.586, 15.34], [8.834, 8.736, 14.128], [5.218, 3.073, 13.044], [5.29, 2.784, 17.273], [8.287, 0.476, 14.251], [3.776, 0.685, 14.796], [8.014, 5.869, 17.255]]}, "structure_after_r2SCAN": {"cell_angstrom": [10.5, 10.5, 28.0], "elements": "Si Si O O Si O O Si O Si Si Si O O O O Si Si O O O O Si O O O O O Si O Si O O O O O Si O Si O Si O O O O O O O O O Si O Si Si Si Si O Si O O O O O Si Si O O O O O O Si O O O O O O Hf O O O O O Hf O O Hf O Hf O O Hf O O O Hf Hf O Hf Hf O O Hf O O O O Hf Hf O Hf Hf Hf O O O O Hf O O O O O O O Hf O Hf Hf O O Hf O O O O Hf Hf Hf O Hf O O O Ca O O Ca O Mg O Ca Ca Ca Mg O O Ca O", "tags": "1001111011100101110100101010010110101001110001111110100011100001001110101122122121122222211111211212222112122221212111122211111121222121212111221111111111111111", "positions_angstrom": [[1.695, 3.29, 14.63], [10.06, 7.42, 6.1], [2.42, 7.739, 7.238], [3.629, 8.161, 9.589], [8.009, 2.442, 11.125], [0.444, 3.459, 9.147], [6.096, 5.826, 9.782], [6.4, 3.985, 6.646], [5.722, 10.1, 10.447], [2.806, 1.714, 11.573], [6.969, 1.162, 13.681], [7.18, 6.887, 5.794], [9.618, 8.591, 7.152], [4.319, 2.141, 11.664], [2.889, 2.609, 8.162], [0.704, 9.482, 9.694], [0.394, 3.527, 10.75], [7.372, 4.882, 9.357], [6.654, 5.325, 5.704], [0.251, 5.103, 11.204], [2.307, 5.9, 5.442], [6.117, 7.909, 5.063], [4.942, 5.277, 10.806], [0.992, 3.598, 6.636], [4.162, 4.24, 9.818], [8.722, 7.001, 5.234], [9.93, 7.591, 10.905], [6.251, 1.048, 8.21], [8.091, 9.01, 7.516], [5.554, 4.955, 12.286], [3.432, 8.661, 8.088], [2.323, 0.894, 10.256], [9.617, 2.678, 11.316], [0.709, 1.144, 8.084], [7.267, 3.594, 10.32], [4.889, 4.062, 7.216], [9.42, 6.118, 11.2], [2.571, 5.163, 7.917], [4.986, 8.916, 5.688], [2.302, 0.918, 12.859], [1.598, 0.157, 9.046], [10.324, 9.762, 12.28], [0.806, 8.001, 5.196], [0.138, 6.085, 6.861], [6.625, 2.439, 6.065], [6.922, 8.212, 12.019], [7.891, 1.071, 10.331], [8.711, 5.997, 12.644], [3.254, 3.559, 14.004], [8.68, 5.676, 9.82], [3.356, 7.891, 11.136], [2.778, 10.134, 8.081], [0.428, 8.827, 11.164], [1.266, 2.675, 7.971], [3.678, 4.028, 8.282], [6.469, 0.862, 6.585], [3.7, 6.29, 11.288], [5.827, 9.345, 11.89], [0.573, 3.437, 13.49], [7.447, 4.266, 7.845], [7.717, 10.283, 6.529], [4.834, 8.659, 7.294], [3.55, 8.438, 5.001], [6.851, 0.192, 9.477], [1.484, 5.181, 6.691], [7.299, 7.582, 7.279], [1.864, 3.132, 11.302], [7.789, 9.463, 9.004], [6.042, 10.447, 13.068], [5.354, 0.035, 5.66], [4.313, 8.733, 12.119], [2.321, 7.546, 5.623], [10.243, 1.229, 18.768], [7.722, 1.257, 18.86], [3.635, 4.777, 22.577], [6.08, 8.271, 22.624], [0.117, 3.064, 17.06], [6.4, 6.519, 20.812], [7.517, 1.271, 21.092], [2.724, 6.407, 16.972], [3.679, 6.516, 20.616], [7.532, 9.958, 16.916], [2.651, 8.302, 18.913], [8.934, 10.019, 20.616], [7.518, 4.77, 21.098], [8.888, 8.271, 22.573], [3.634, 1.272, 22.568], [2.269, 8.268, 21.094], [6.075, 1.267, 22.617], [1.286, 4.762, 17.497], [5.085, 1.289, 18.702], [2.713, 3.231, 17.032], [9.009, 10.045, 18.399], [1.478, 4.78, 15.324], [8.882, 1.273, 22.569], [7.771, 8.132, 18.793], [0.952, 8.4, 16.832], [10.182, 6.519, 22.201], [0.161, 6.412, 17.065], [2.269, 4.77, 21.098], [4.934, 10.017, 22.196], [6.399, 3.021, 20.81], [1.154, 10.02, 20.814], [6.601, 4.709, 17.472], [2.568, 4.79, 19.043], [6.079, 4.766, 22.628], [2.398, 9.972, 16.786], [8.928, 3.024, 20.616], [4.931, 6.518, 22.204], [2.265, 1.271, 21.097], [3.678, 3.027, 20.618], [9.258, 6.532, 18.575], [7.52, 8.269, 21.098], [3.979, 3.056, 18.565], [1.15, 6.518, 20.807], [2.522, 1.261, 18.839], [5.103, 8.364, 18.071], [10.271, 8.37, 18.513], [9.174, 2.985, 18.518], [8.886, 4.777, 22.574], [3.682, 10.017, 20.612], [1.148, 3.02, 20.807], [4.916, 10.577, 16.528], [0.095, 8.044, 15.07], [5.074, 4.852, 18.808], [10.288, 4.743, 18.898], [1.162, 1.272, 17.278], [7.187, 7.618, 14.839], [10.181, 10.018, 22.203], [3.959, 6.684, 18.486], [0.83, 8.267, 22.624], [0.825, 1.271, 22.626], [4.931, 3.02, 22.203], [7.807, 4.762, 19.034], [0.829, 4.767, 22.624], [7.81, 3.065, 16.984], [3.638, 8.27, 22.566], [3.858, 10.035, 18.279], [10.18, 3.02, 22.201], [6.768, 7.967, 16.826], [7.21, 2.355, 12.531], [6.393, 1.332, 17.15], [6.405, 10.018, 20.804], [8.928, 6.521, 20.616], [5.457, 6.251, 16.678], [3.881, 4.861, 15.769], [5.905, 1.931, 14.628], [10.368, 10.211, 16.795], [2.046, 5.1, 12.611], [1.577, 1.776, 15.246], [6.884, 6.625, 13.087], [1.835, 8.041, 11.624], [0.089, 1.191, 13.421], [9.7, 5.988, 15.086], [8.798, 8.951, 13.841], [5.136, 3.125, 13.047], [5.299, 3.198, 16.914], [8.396, 0.652, 14.135], [3.679, 0.666, 14.719], [8.039, 6.25, 16.93]]}, "run_times": ["melt and quench of 2 cells with the learned potential PET-MAD, 64 runs (160 atoms): 1,933 to 5,438 s each on 4 vCPUs (AMD EPYC, Intel Xeon).", "r²SCAN relaxation, 127 runs (160 atoms): 93 to 488 s each on 16 vCPUs (AMD EPYC, Intel Xeon).", "HSE06 single point, 4 runs (160 atoms): 426 to 916 s each on 16 vCPUs (AMD EPYC, Intel Xeon)."]}